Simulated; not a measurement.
{"formula": "Ti2TlC", "space_group": "P6_3/mmc", "property": "orbital make-up of the electronic states", "method": {"name": "r²SCAN, with Löwdin's projections of the states", "program": "our DFT code", "known_error": "In our tests on 61 crystals, our DFT code and VASP agreed within 0.05 eV on a centre and 1 point on a share nine times in ten, but another choice of orbitals often changes a share by 10 to 60% of itself, and typically moves a centre by 0.1 eV, or by 0.3 for an early metal's d and 0.7 for a metal's p."}, "notes": ["Our DFT code projects the states on free atoms' orbitals, made orthogonal by Löwdin's method, and our own script averages over energy, so counts and shares are approximate.", "A shell's centre is the mean energy of the middle 80% of its filled states, over all its element's atoms, and its marks are the means around their 10% and 90% points. Its count includes its share of the bonds, so a formally empty shell has one too.", "Energies are from the Fermi level, and states are counted down to −17 eV. A shell may have gaps between its marks, so its centre is a mean and needn't be a level. Weight in a distant band can pull a mark far out, and the centre too.", "Densities of states are of both spins, and are converged to about 5%, except beside narrow peaks and in dips. Those at the Fermi level are averaged over about 0.1 eV, so beside a steep edge they take in its tail.", "The rest of the states lies in shells that aren't named, such as most elements' outer s, or in no orbital, as between the atoms. Most metals' empty p shells aren't projected on, so their neighbours' counts and shares take in part of that weight.", "These states are calculated without spin–orbit coupling, which would split Tl 6p."], "structure": {"cell": {"a": 3.161, "c": 14.119}, "sites": [["Ti", "4f", "1/3", "2/3", 0.5777], ["Tl", "2c", "1/3", "2/3", 0.25], ["C", "2a", 0, 0, 0]], "relaxed_in": "r²SCAN", "starting_structure": "a calculated one from the Materials Project"}, "values": {"filled_shells": {"Ti 3d": {"electrons_per_atom": 2.8, "centre_eV": -2.23, "lower_mark_eV": null, "upper_mark_eV": -0.4}, "Tl 6s": {"electrons_per_atom": 1.3, "centre_eV": -6.54, "lower_mark_eV": -9.7, "upper_mark_eV": -3.0}, "Tl 6p": {"electrons_per_atom": 2.2, "centre_eV": null, "lower_mark_eV": null, "upper_mark_eV": -0.8}, "C 2p": {"electrons_per_atom": 3.4, "centre_eV": -3.53, "lower_mark_eV": -4.7, "upper_mark_eV": -2.6}}, "states_at_the_fermi_level_per_eV_per_atom": 0.28, "mean_states_per_eV_per_atom_in_ranges_from_the_fermi_level": {"−1.5 to 0 eV": 0.66, "−0.3 to 0 eV": 0.38, "0 to 0.3 eV": 0.28, "0 to 1.5 eV": 0.56}, "shares_at_the_fermi_level_percent": {"Ti 3d": 84, "Tl 6p": 9, "Tl 6s": 3, "C 2p": 2, "the rest": 3}, "states_at_the_fermi_level_per_eV_per_atom_of_its_element": {"Ti 3d": 0.47, "Tl 6s": 0.03, "Tl 6p": 0.099, "C 2p": 0.02}}, "ground_state": {"method": "r²SCAN", "program": "our DFT code", "energy_above_hull_meV_per_atom": 0, "magnetic_order": "none"}, "notes_on_the_results": {"notes": ["Part of Tl 6p lies far down, among the s bands, which pull its lower mark down to −8.4 eV, and can pull its centre too, which comes out at −2.81 eV, so neither is given as a value.", "Part of Ti 3d lies far down, among the s bands, which pull its lower mark down to −6.5 eV, so that isn't given as a value.", "Within 1.5 eV of the Fermi level the density of states, per eV and atom and averaged over about 0.1 eV, is highest (1.10) at −1.30 eV. It stays above half of that from −1.53 to −0.83 eV. Within 1.5 eV of the Fermi level it is lowest (0.27) at +0.10 eV."]}, "run_times": {"this_property": ["Our DFT code, r²SCAN single point with density of states (8 atoms, 507 k-points, 2,880-point k-mesh for the density of states): 21 s on 4 vCPUs (AMD EPYC)."]}}